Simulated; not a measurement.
{"formula": "Sr3Al2Sn3", "space_group": "Cmcm", "property": "band gap", "method": {"name": "HSE06, without phonons or spin–orbit coupling, but for the values that name the coupling", "program": "dft", "known_error": "In our tests HSE06 closed several narrow gaps, of up to 0.3 eV, and an optical one of 0.75 eV. A zero can also be false where the real crystal has a lower symmetry."}, "structure": {"cell": {"a": 4.772, "b": 12.452, "c": 16.004}, "sites": [["Sr", "4c", 0, 0.1559, 0.25], ["Sr", "8f", 0, 0.4316, 0.1074], ["Al", "8f", 0, 0.2629, 0.5996], ["Sn", "4c", 0, 0.8583, 0.25], ["Sn", "8f", 0, 0.1379, 0.0472]], "relaxed_in": "r²SCAN", "starting_structure": "a calculated one from the Alexandria database"}, "values": {"band_gap_eV": 0.0, "band_gap_with_spin_orbit_eV": 0.0}, "ground_state": {"method": "r²SCAN", "program": "dft", "energy_above_hull_meV_per_atom": 43, "band_gap_eV": 0.0, "band_gap_with_spin_orbit_eV": 0.0, "magnetic_order": "none"}, "notes_on_the_results": {"notes": ["The valence and conduction bands overlap, by at least 0.42 eV.", "When HSE06 is made self-consistent with spin–orbit coupling, any gap is still under 0.05 eV."]}, "run_times": {"this_property": ["HSE06 single point with band energies (16 atoms, 54 k-points, bands at 12 k-points): 37 s on 32 vCPUs (AMD EPYC).", "HSE06+SOC single point with band energies (16 atoms, 54 k-points, bands at 3 k-points): 8.2 min on 16 vCPUs (AMD EPYC).", "Together these used 2.5 vCPU-hours."]}}